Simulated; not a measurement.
{"formula": "NbIrSe4", "space_group": "Cm", "property": "infrared spectrum", "method": {"name": "r²SCAN+rVV10, from the harmonic vibrations at Γ and the Born charges, with the response to a field in r²SCAN", "program": "dft", "known_error": "In our tests of r²SCAN on 200 measured infrared and Raman lines of 41 crystals, half of the frequencies were within 1.6% and nine in ten within 7%, soft ones worst, but no intensity was compared with a measurement."}, "notes": ["By symmetry, the optical modes are 10A′ + 5A″, seen in both Raman and infrared spectra.", "Only a few kinds of bond are examined in naming a mode's motion, so it may also stretch others.", "The lines are at their harmonic, transverse frequencies. Stability away from Γ wasn't calculated. Intensities are areas, averaged over directions and for a mole of the formula as it's written. A relative one has the largest as 100. Brackets give the direction of the field that is absorbed. Only the main shares of the kinetic energy are given.", "The values leave out spin–orbit coupling."], "caution": "The crystal's structure or ground state is in some doubt; see the notes after the results.", "structure": {"cell": {"a": 13.208, "b": 3.598, "c": 5.873, "beta": 109.68}, "sites": [["Ir", "2a", 0, 0, 0], ["Nb", "2a", 0.49, 0, 0.5967], ["Se", "2a", 0.1034, 0, 0.4494], ["Se", "2a", 0.3927, 0, 0.1084], ["Se", "2a", 0.6344, 0, 0.9905], ["Se", "2a", 0.8526, 0, 0.5953]], "relaxed_in": "r²SCAN+rVV10", "starting_structure": "a calculated one from the Alexandria database"}, "values": {"infrared_active_lines": 15, "strongest_line_cm-1": 191, "its_intensity_km_per_mol": 552, "total_intensity_km_per_mol": 1172, "highest_polar_longitudinal_frequency_cm-1": 325, "lines": [{"frequency_cm-1": 103, "symmetry": "A″ (∥ b)", "relative_intensity": 0, "raman_active": true, "kinetic_energy": "Se 60%, Ir 25%, Nb 15%"}, {"frequency_cm-1": 105, "symmetry": "A′ (⊥ b)", "relative_intensity": 0, "raman_active": true, "kinetic_energy": "Se 69%, Nb 16%, Ir 15%"}, {"frequency_cm-1": 127, "symmetry": "A″ (∥ b)", "relative_intensity": 59, "raman_active": true, "kinetic_energy": "Se 77%, Nb 23%", "motion": "stretches Nb–Se"}, {"frequency_cm-1": 159, "symmetry": "A′ (⊥ b)", "relative_intensity": 4, "raman_active": true, "kinetic_energy": "Se 74%"}, {"frequency_cm-1": 169, "symmetry": "A′ (⊥ b)", "relative_intensity": 0, "raman_active": true, "kinetic_energy": "Se 86%"}, {"frequency_cm-1": 170, "symmetry": "A″ (∥ b)", "relative_intensity": 13, "raman_active": true, "kinetic_energy": "Se 89%", "motion": "stretches Ir–Se"}, {"frequency_cm-1": 177, "symmetry": "A′ (⊥ b)", "relative_intensity": 0, "raman_active": true, "kinetic_energy": "Se 82%, Ir 16%", "motion": "stretches Ir–Se"}, {"frequency_cm-1": 183, "symmetry": "A′ (⊥ b)", "relative_intensity": 3, "raman_active": true, "kinetic_energy": "Se 76%, Ir 17%"}, {"frequency_cm-1": 191, "symmetry": "A″ (∥ b)", "relative_intensity": 100, "raman_active": true, "kinetic_energy": "Se 60%, Nb 40%", "motion": "stretches Nb–Se"}, {"frequency_cm-1": 213, "symmetry": "A′ (⊥ b)", "relative_intensity": 5, "raman_active": true, "kinetic_energy": "Se 77%", "motion": "stretches Ir–Se"}, {"frequency_cm-1": 220, "symmetry": "A″ (∥ b)", "relative_intensity": 1, "raman_active": true, "kinetic_energy": "Se 61%, Ir 38%", "motion": "stretches Ir–Se"}, {"frequency_cm-1": 225, "symmetry": "A′ (⊥ b)", "relative_intensity": 2, "raman_active": true, "kinetic_energy": "Se 63%, Ir 30%", "motion": "stretches Ir–Se"}, {"frequency_cm-1": 235, "symmetry": "A′ (⊥ b)", "relative_intensity": 1, "raman_active": true, "kinetic_energy": "Se 79%, Ir 16%", "motion": "stretches Ir–Se and Nb–Se"}, {"frequency_cm-1": 268, "symmetry": "A′ (⊥ b)", "relative_intensity": 21, "raman_active": true, "kinetic_energy": "Nb 53%, Se 44%", "motion": "stretches Nb–Se"}, {"frequency_cm-1": 324, "symmetry": "A′ (⊥ b)", "relative_intensity": 2, "raman_active": true, "kinetic_energy": "Nb 52%, Se 45%", "motion": "stretches Nb–Se"}]}, "ground_state": {"method": "r²SCAN+rVV10", "program": "dft", "energy_above_hull_meV_per_atom": 10, "magnetic_order": "none"}, "notes_on_the_results": {"notes": ["The Born charges, as means over directions and each element's atoms, are −1.59 for Ir, 4.23 for Nb and −0.66 for Se. A line's dipole needn't follow from the mean Born charges, since their principal values run from −2.75 to −1.00 for Ir, from 0.91 to 8.13 for Nb and from −3.36 to 0.52 for Se.", "The remaining notes are on the crystal's structure and ground state.", "The crystal lies 10 meV per atom above another structure of this formula, one built by analogy with a form of NbIrTe₄, in space group Pmn2_1.", "In r²SCAN+rVV10, a gap as narrow as this crystal's is often half the real one, or less."]}, "run_times": {"this_property": ["r²SCAN+rVV10 finite-difference Γ-point phonons with their ground state (6 atoms, 336 k-points): 2.9 min on 16 vCPUs (Intel Xeon).", "r²SCAN DFPT permittivity and Born charges with their ground state (6 atoms, 336 k-points, 2,304-point k-mesh for the density and further k-points of its own for the field's response): 6.3 min on 16 vCPUs (Intel Xeon).", "Together these used 2.5 vCPU-hours."]}}